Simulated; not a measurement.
{"formula": "BiCuOSe", "space_group": "P4/nmm", "property": "each d shell's own U and V, and the gap and moments with them", "method": {"name": "linear response for U and V in r²SCAN, starting from the crystal as relaxed in r²SCAN", "program": "dft", "settings": {"element": "Cu"}, "run_in": "r²SCAN+U+V", "as_run": ["Linear response in the DFT code, in r²SCAN, gives this crystal no U. Cu has a full d shell, with every orbital at least 97% filled, and a full shell barely responds to a shift of its levels, so that a U from it would mean nothing."], "in_general": "U, the repulsion within a d shell, and V, that with the ligands' p shells, come from their occupations' response to shifted levels, self-consistently in r²SCAN, on the ground state's structure and magnetic order. A U belongs to its functional and orbitals, here the 2+ ions'. Gaps missed measured ones by 0.4 eV on average in chlorides, bromides and chalcogenides, and 1 in oxides. MnF₂'s is over 3 eV too narrow. The DFT code calculates the states, their responses and each U and V. Our own scripts take means, gaps and orbitals' shares from its outputs, and the middle of any V that it gives only as a range."}, "values": {"mean_U_by_linear_response_in_r²SCAN_in_eV": null, "mean_V_to_the_ligands_by_linear_response_in_r²SCAN_in_eV": null, "band_gap_by_r²SCAN+U+V_in_eV": null, "band_gap_by_r²SCAN+U_with_its_own_U_and_no_V_in_eV": null, "largest_moment_of_an_atom_by_r²SCAN+U+V_in_μB": null}, "structure": {"origin_choice": 2, "cell": {"a": 3.916, "c": 9.035}, "sites": [["Bi", "2c", 0.25, 0.25, 0.3612], ["Cu", "2a", 0.75, 0.25, 0], ["O", "2b", 0.75, 0.25, 0.5], ["Se", "2c", 0.25, 0.25, 0.8276]], "relaxed_in": "r²SCAN", "starting_structure": "a calculated one from the Materials Project"}, "notes_on_the_results": {"notes": ["Linear response in the DFT code, in r²SCAN, gives this crystal no U. Cu has a full d shell, with every orbital at least 97% filled, and a full shell barely responds to a shift of its levels, so that a U from it would mean nothing."]}, "run_times": {"this_calculation": ["r²SCAN+U+V ground state (8 atoms, 16 k-points): 3 s on 16 vCPUs (Intel Xeon)."]}}